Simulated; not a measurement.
{"formula": "Dy2O3", "space_group": "C2/m", "property": "point defect", "of": {"defect": "Mg on Dy's site", "site": ["Dy", "4i", 0.4669, 0, 0.1869]}, "method": {"name": "HSE06 supercell at one k-point, with the atoms held where r²SCAN left them after a search in PBEsol, and corrected for its size", "program": "VASP 6.6.1, with our DFT code for the band gap and the permittivities, and pydefect 0.10.1 for the correction", "known_error": "Only two deep acceptors' levels were checked, which were 0.06 and 0.13 eV deeper than measured; it binds localised holes less deeply than our study in r²SCAN, by up to 2 eV in the widest gaps."}, "notes": ["This Mg has no valence electron left to give once the defect's charge is −1, so at +1 the further holes are on the host's atoms, some of which may have formed a new bond. Only the nearest neighbours are listed, so longer bonds may be left out.", "The remaining notes are on the crystal's structure and ground state.", "Dy is calculated as trivalent, with its 4f electrons held in the core, so their moment and levels are left out. Its PAW file is pslibrary's, regenerated with an added f projector that was set by agreement with VASP.", "The gap in r²SCAN is usually too narrow, but the 4f levels that are left out, above all Pr's and Tb's, can really lie inside a wide gap, and make the real one narrower still."], "caution": "Some of these results are doubtful; see the notes after them.", "values": {"host_band_gap_eV": 5.56, "stable_charges": null, "transition_levels": [{"charges": "+1/-1", "above_valence_band_eV": null, "below_conduction_band_eV": null}]}, "structure": {"cell": {"a": 13.91, "b": 3.486, "c": 8.596, "beta": 100.07}, "sites": [["Dy", "4i", 0.135, 0, 0.487], ["Dy", "4i", 0.1907, 0, 0.1373], ["Dy", "4i", 0.4669, 0, 0.1869], ["O", "2a", 0, 0, 0], ["O", "4i", 0.0287, 0, 0.6564], ["O", "4i", 0.2941, 0, 0.3764], ["O", "4i", 0.3251, 0, 0.0299], ["O", "4i", 0.3721, 0, 0.7175]], "relaxed_in": "r²SCAN", "starting_structure": "a calculated one from the Open Quantum Materials Database"}, "ground_state": {"method": "r²SCAN", "program": "our DFT code", "energy_above_hull_meV_per_atom": 27, "magnetic_order_without_4f_moments": "none"}, "notes_on_the_results": {"notes": ["Charges from +3 to −1 were calculated, in a supercell of 75 atoms whose images lie 10.2 Å apart. There, at one mean-value k-point, away from Γ, VASP relaxed 15 defect structures with PBEsol, and then, with r²SCAN, the best at each charge that the defect held. A relaxation stops, often at its first step in the second functional, once it is predicted to gain under 4 meV more in the first or 8 meV in the second, and that gain is counted. One that runs out of steps may have up to 50 meV left. The size correction (after Kumagai and Oba) uses a static permittivity of 18 to 28 by axis. Of three sites it is on the one that is lowest at a charge of −1, by 0.42 and 0.49 eV in PBEsol. Its other charges were started only there, and on another site its levels may differ.", "VASP then ran HSE06 on three of the defect's structures and on the perfect cell, with the atoms held. Those are the states that were stable in r²SCAN or might become so, and the hybrid hasn't tested any other charge. The valence-band top is the perfect cell's highest level, moved by r²SCAN's step from its k-point to the true top, and the gap of 5.6 eV is HSE06's by our DFT code. The 4f electrons of Dy are held in the core, so any band edge, level or trapping that they would bring is left out.", "As the Fermi level rises through the gap, the defect's charge seems to go from +1 to −1. (+1/−1) isn't settled: at a charge of 0, the study in r²SCAN, with self-interaction taken out, traps its hole, and the hybrid binds it less than that study does, and by under 0.6 eV if at all, on a structure from that study. Whatever that state's energy, the charges +1 and −1 cross 0.66 eV above the valence-band top and 4.90 eV below the conduction-band bottom, so the acceptor level is at least that deep. The charge of +1 may not be stable at all, since the state at a charge of 0 may lie lower.", "Counting from the valence-band top, the study from r²SCAN's energies, in the same gap, has (+1/0) unsettled at 0.02 eV; (0/−1) at 0.96 eV. That study's energy at a charge of 0 isn't plain r²SCAN's, whose self-interaction tends to spread a carrier. The trapped hole's energy is taken from its orbital, as calculated in the same structure without that carrier.", "At a charge of −1, it has 4 O at 2.05 to 2.10 Å, where Dy had 6 O at 2.19 to 2.47 Å (of which 2 O are now 2.69 Å away). At a charge of +1, it has 6 O at 2.04 to 2.60 Å, where Dy had 6 O at 2.19 to 2.47 Å, and lies 0.3 Å off the site, and one O atom has moved 1.0 Å towards the defect's site.", "At a charge of +1, HSE06 leaves a force of 0.9 eV/Å, net of any in the perfect cell, on an atom, so that state might gain up to some tenths of an eV by relaxing. With self-interaction taken out, the study in r²SCAN traps a hole 0.96 eV from the valence-band top, at a charge of 0. Methods can differ by half an eV or more on such a carrier, even on one structure.", "These further numbers aren't settled. A state at a charge of 0 isn't counted, since a carrier is bound less than in r²SCAN with its self-interaction taken out. If it is counted, then by HSE06's own states, at +1, 0 and −1, the metastable (0/−1) lies 0.60 eV above the valence-band top.", "HSE06 often makes so wide a gap too narrow, by a few tenths of an eV or, in the widest, by over 2 eV, so levels may lie further from one edge or both than is given, and one just inside the true gap may be missed.", "The remaining notes are on the crystal's structure and ground state.", "The crystal lies 27 meV per atom above another structure of this formula, one from the Materials Project in space group Ia-3."]}, "run_times": {"this_property": ["Our DFT code, r²SCAN single point (15 atoms, 60 k-points): 9 s on 4 vCPUs (AMD EPYC).", "Our DFT code, HSE06 single point with band energies (15 atoms, 36 k-points, bands at 4 k-points): 94 s on 16 vCPUs (AMD EPYC).", "Our DFT code, r²SCAN single point with band energies (15 atoms, 108 k-points, bands at 4 k-points): 11 s on 4 vCPUs (AMD EPYC).", "Our DFT code, r²SCAN DFPT Γ-point phonons, permittivity and Born charges with their ground state (15 atoms, 60 k-points, 80-point k-mesh for the field's response in a reduced basis, 192-point k-mesh for the sum of the electric susceptibility): 12 min on 16 vCPUs (Intel Xeon).", "pydefect, finite-size charge corrections, 27 runs: 2 to 4 s each on 4 vCPUs, summing to 75 s.", "Its runs, timed or not, include those on the perfect crystal, and the semilocal search for the defect's structures."]}}